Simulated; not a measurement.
{"formula": "SmErIn2Se4", "space_group": "P2/m", "property": "effective masses", "method": {"name": "r²SCAN+rVV10 without spin–orbit coupling or phonons, as the bare bands' conductivity masses, averaged over each edge's carriers at 300 K", "program": "Our DFT code and BoltzTraP2 26.3.1", "known_error": "We have no test with 4f electrons in the core, and in our tests against HSE06 with spin–orbit coupling, r²SCAN's mean masses were 8% off for the electrons of 12 semiconductors and 13% off for the holes of nine, which were mostly too light."}, "notes": ["A carrier's mass is the harmonic mean over directions.", "The distance to the next band is the least at one k-point, among the states within 0.1 eV of the edge.", "Spin–orbit coupling on its heavy atoms can change the masses markedly.", "Real 4f levels, which are left out, can lie within the gap, and then take the place of a band edge.", "Coordinates of k are in the reciprocal axes of the conventional cell.", "The remaining notes are on the crystal's structure and ground state.", "Sm and Er are calculated as trivalent, with their 4f electrons held in the core, so those moments and levels are left out. Their PAW files are pslibrary's, regenerated with an added f projector that was set by agreement with VASP.", "Sm's empty 4f level may really lie below the conduction band, and narrow the gap."], "caution": "The crystal's structure or ground state is in some doubt; see the notes after the results.", "structure": {"cell": {"a": 7.139, "b": 4.118, "c": 8.032, "beta": 107.19}, "sites": [["Sm", "1a", 0, 0, 0], ["Er", "1e", 0.5, 0.5, 0], ["In", "1f", 0, 0.5, 0.5], ["In", "1g", 0.5, 0, 0.5], ["Se", "2m", 0.2707, 0, 0.791], ["Se", "2n", 0.2447, 0.5, 0.2128]], "relaxed_in": "r²SCAN+rVV10", "starting_structure": "a calculated one from the Alexandria database"}, "values": {"electron_mass_mₑ": 0.69, "electron_masses_by_direction_mₑ": {"along a": 0.37, "along b": 0.67, "normal to the ab plane": 5.7}, "electron_density_of_states_mass_mₑ": 1.1, "effective_density_of_conduction_states_at_300_K_per_cm3": 3e+19, "conduction_bottom_at": "zone-boundary point k = (0.5, 0.5, −0.5)", "distance_to_the_next_conduction_band_eV": 0.12, "hole_mass_mₑ": 0.23, "hole_masses_by_direction_mₑ": {"normal to the ab plane": 0.13, "along b": 0.36, "along a": 0.36}, "hole_density_of_states_mass_mₑ": 0.25, "effective_density_of_valence_states_at_300_K_per_cm3": 3.1e+18, "valence_top_at": "zone-boundary point k = (0, 0, 0.5)", "distance_to_the_next_valence_band_eV": 0.93}, "ground_state": {"method": "r²SCAN+rVV10", "program": "our DFT code", "energy_above_hull_meV_per_atom": 55, "magnetic_order_without_4f_moments": "none"}, "notes_on_the_results": {"notes": ["The remaining notes are on the crystal's structure and ground state.", "At its size, the gap in r²SCAN+rVV10 is typically 20 to 40% too narrow, by our tests, and can be under half the real one."]}, "run_times": {"this_property": ["Our DFT code, r²SCAN+rVV10 single point with band energies, 5 runs (8 atoms, 48 k-points): from 4 s (bands at 72 k-points) to 10 s (bands at 320 k-points) on 16 vCPUs (AMD EPYC), summing to 35 s.", "Our DFT code, r²SCAN+rVV10 single point with band energies (8 atoms, 48 k-points, bands at 52 k-points): 8 s on 4 vCPUs (AMD EPYC).", "BoltzTraP2, band interpolation and Boltzmann transport (8 atoms, 5 bands, 626 irreducible k-points): 33 s on 4 vCPUs (AMD EPYC).", "Together these used 12 vCPU-minutes."]}}